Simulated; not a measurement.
{"property": "formation energy and charge levels of a defect in a 2D semiconductor or insulator", "host": "monolayer WS₂ (2H)", "formula": "WS2", "defect": "Ba on a site of W", "symbol": "Ba_W", "series": ["Atoms on a site of W, in monolayer WS₂, with what is put in changing", "Monolayers with Ba on the site of a cation, with the host changing"], "method": "Plane-wave PAW DFT in our DFT code, on a free-standing monolayer that repeats only in its plane, with no symmetry and no vibrations. r²SCAN+rVV10 made 62 rough relaxations in a cell of 48 sites at one k-point, from different sites, remade bonds, random moves and net spins, and from the lowest neutral shapes among 120 relaxations in a learned potential. The search had no starts from the learned potential PET-MAD. In 3,051 other cases its starts gave a neutral form over 0.1 eV (4% of a typical gap) below the other first starts' in 1.0%, and such a form of another defect in 2.4%. That test covered only neutral states. r²SCAN+rVV10 relaxed the lowest few at each charge in the main cell of 108 sites at Γ, and HSE06, which has no dispersion here, relaxed the lowest few of those, and each charge's shape at the next. r²SCAN+rVV10 also tried HSE06's lowest. rev-vdW-DF2 relaxed only r²SCAN+rVV10's lowest, or failing that HSE06's. Each of these three functionals has its own lattice, which is held. Forces were brought under 0.025 eV/Å. The charges from −2 to +2 were tried. The screened hybrid is a single point on HSE06's structure. It is r²SCAN with a share of exact exchange that follows the sheet's calculated screening, from 7% at short range to 100% at long range. Spin–orbit coupling is only in the values that name it, which are single points with any moment along the normal. Each listed charge's lowest state in the main cell was tested by our DFT code's search for lower electronic states. A charged cell is corrected to a lone defect by our own form of the dielectric-slab correction (after Komsa and others, Phys. Rev. X 4, 031044), with r²SCAN+rVV10's static polarisabilities and the far atoms' potentials.", "lab_check_and_known_error": "This kind missed its lab check for levels, sites and ionisation energies, and passed it for the type of doping. The levels were measured by tunnelling in Mo and W dichalcogenides on substrates, while these sheets are free, and are themselves uncertain by 0.1 to 0.35 eV. With spin–orbit shifts added, HSE06's one-electron levels missed 21 measured depths by 0.30 eV on average (14% of the gap, against a mark of 10%), mostly by being shallower, and ordered 87% of clearly different pairs rightly. Its charge transition levels missed 12 by 0.29 eV (15%), the screened hybrid's by 0.27 (14%), and both ordered only 55% rightly. HSE06 had the measured type of doping in 24 of 26 cases, and the site, shape or spin in 10 of 14, some of them measured on thicker crystals, and two hosts' ionisation energies missed by 3% on average. Before doubtful measurements were set aside those were 25 of 29, 10 of 15 and, for three hosts, 6%. No formation energy was checked against a measurement. In r²SCAN+rVV10, and mostly in Mo and W dichalcogenides, a cell about twice as large moved formation energies and levels by 0.02 eV on average (under 1% of the mean energy or gap), though a shallow carrier's can move by 0.2. In that functional VASP repeated 49 formation energies to 0.02 eV on average (0.7% of their mean size), and 99 levels to under 0.01 eV (0.3% of the gap). In 59 cases from across this kind, a search with three times the starts found an HSE06 state that was over 0.1 eV lower (4% of a typical gap) at 10 of 195 charges, by up to 0.85 eV, though at none in a Mo or W dichalcogenide.", "definitions": "A defect counts as named while its guests stay near their sites and no other atom leaves its own by most of a bond. Other defects of the same atoms, such as swaps, weren't searched in full. Charge transition levels are thermodynamic, between the lowest shapes and spins found at each charge, and include the weakly screened energy of charging a sheet in vacuum. Of the band gaps, only the screened hybrid's and G₀W₀'s have that energy too, so a level just beyond another method's edge (a negative depth) can be inside a free sheet's gap. The screened hybrid's depths can be a few tenths of an eV too large, as its gap is mostly wider than G₀W₀'s and lacks spin–orbit coupling. A substrate or a dielectric would narrow the gap, and make donors and acceptors shallower. A carrier spreads over the cell if its mean weight on the outer half of the atoms is over 60% of that on all. A charge that is only such a carrier isn't counted, and a method that doesn't hold a charge has no value for its levels. A defect that is positive at mid-gap acts as a donor, and one that is negative as an acceptor, while a neutral one may still be a deep trap. There two charges are given where a level lies within 0.1 eV, and a neutral defect's spread carrier counts as given up. The screening length is 2π times the in-plane polarisability. One-electron levels are Kohn–Sham eigenvalues above that method's valence band, aligned by the far atoms with no charge correction. They're among the ten bands on either side of the last filled one, less those that spread over the cell. Without spin or spin–orbit coupling each holds two electrons. HSE06's solid reservoirs have r²SCAN+rVV10's cells, which are scaled to its own minimum unless they hold layers, chains or molecules. In a limit that is rich in one of the host's elements, the monolayer sets the other's, and no further compound is considered. A method in which the monolayer is unstable against its elements has no such limits. Heights count from the bent sheet, and nearest atoms are in Å from the defect's middle, with z along the normal. Moments are Hirshfeld's. A small v is a vacancy.", "notes": ["In HSE06 and r²SCAN+rVV10 neutral Ba_W is metastable, since the same atoms are lower as another defect, which is described at the end. No barrier between them was calculated, and no other neutral value is of that form.", "Ba_W(0) has another spin within 0.05 eV in HSE06, so its spin is undecided.", "Ba_W(-2) has opposed moments in HSE06, which favours them, so it may be a broken-symmetry stand-in for the true spin state. Its largest moment is 0.3 μB there, and 0.0 in r²SCAN+rVV10.", "In HSE06 the level to the charge +2 lies well inside the valence band, and isn't listed.", "In HSE06 the charge -2 is stable over less than 0.15 eV, which is within the method's error."], "host_values": {"lattice_constants_Å": {"HSE06": [3.159], "r²SCAN+rVV10": [3.17], "rev-vdW-DF2": [3.173]}, "bonds_in_HSE06_Å": {"W–S": [2.4]}, "band_gap_eV": {"HSE06": 2.36, "screened hybrid": 2.93, "r²SCAN+rVV10": 1.97, "rev-vdW-DF2": 1.86, "r²SCAN+rVV10 with spin–orbit coupling": 1.71, "G₀W₀ from r²SCAN, on HSE06's structure": 2.7}, "valence_band_from_the_vacuum_eV": {"HSE06": -6.11, "screened hybrid": -6.43, "r²SCAN+rVV10": -5.95, "rev-vdW-DF2": -5.93, "r²SCAN+rVV10 with spin–orbit coupling": -5.72}, "static_screening_length_in_r²SCAN+rVV10_Å": 37.7, "formation_energy_eV_per_formula_unit": {"HSE06": -2.74, "r²SCAN+rVV10": -2.55, "rev-vdW-DF2": -2.49}}, "formation_energy_when_neutral_eV": {"caution": "Some of these results are doubtful; see the notes after them.", "from bcc Ba and bcc W": {"HSE06": 6.1, "r²SCAN+rVV10": 5.38, "rev-vdW-DF2": 5.29}, "on the two limits": "They are lower bounds, since a guest's own compounds with the host's elements may form first, which can raise them by several eV.", "W-rich, with Ba from bcc Ba": {"HSE06": 6.1, "r²SCAN+rVV10": 5.38, "rev-vdW-DF2": 5.29}, "S-rich, with Ba from bcc Ba": {"HSE06": 3.36, "r²SCAN+rVV10": 2.83, "rev-vdW-DF2": 2.8}, "notes_on_the_results": {"caution": ["At the charge 0 the same atoms were 2.1 eV lower as another defect, in HSE06, which isn't counted."]}}, "charge_with_the_Fermi_level_at_mid_gap": {"HSE06": "0", "screened hybrid": "0", "r²SCAN+rVV10": "0", "rev-vdW-DF2": "0"}, "charges_stable_within_the_gap": {"HSE06": [1, 0, -1, -2], "screened hybrid": [1, 0, -1, -2]}, "charge_transition_levels": [{"transition": "(+1/0)", "caution": "Some of these results are doubtful; see the notes after them.", "from_the_vacuum_eV": {"HSE06": -5.8, "screened hybrid": -5.81, "r²SCAN+rVV10": -5.79, "rev-vdW-DF2": -5.82, "r²SCAN+rVV10 with spin–orbit coupling": -5.73}, "above_the_valence_band_eV": {"HSE06": 0.32, "screened hybrid": 0.62, "r²SCAN+rVV10": 0.16, "rev-vdW-DF2": 0.11, "r²SCAN+rVV10 with spin–orbit coupling": -0.01}, "below_the_conduction_band_eV": {"HSE06": 2.05, "screened hybrid": 2.3, "r²SCAN+rVV10": 1.81, "rev-vdW-DF2": 1.75, "r²SCAN+rVV10 with spin–orbit coupling": 1.72}, "notes_on_the_results": {"caution": ["At the charge +1 the same atoms were 2.3 eV lower as another defect, in HSE06, which isn't counted. At the charge 0 the same atoms were 2.1 eV lower as another defect, in HSE06, which isn't counted."]}}, {"transition": "(0/-1)", "caution": "Some of these results are doubtful; see the notes after them.", "from_the_vacuum_eV": {"HSE06": -4.82, "screened hybrid": -4.81, "r²SCAN+rVV10": -4.8, "rev-vdW-DF2": -4.88, "r²SCAN+rVV10 with spin–orbit coupling": -4.79}, "above_the_valence_band_eV": {"HSE06": 1.3, "screened hybrid": 1.62, "r²SCAN+rVV10": 1.15, "rev-vdW-DF2": 1.05, "r²SCAN+rVV10 with spin–orbit coupling": 0.93}, "below_the_conduction_band_eV": {"HSE06": 1.06, "screened hybrid": 1.31, "r²SCAN+rVV10": 0.82, "rev-vdW-DF2": 0.82, "r²SCAN+rVV10 with spin–orbit coupling": 0.78}, "notes_on_the_results": {"caution": ["At the charge 0 the same atoms were 2.1 eV lower as another defect, in HSE06, which isn't counted."]}}, {"transition": "(-1/-2)", "from_the_vacuum_eV": {"HSE06": -3.77, "screened hybrid": -3.79, "r²SCAN+rVV10": -3.84, "rev-vdW-DF2": -3.96, "r²SCAN+rVV10 with spin–orbit coupling": -3.81}, "above_the_valence_band_eV": {"HSE06": 2.34, "screened hybrid": 2.65, "r²SCAN+rVV10": 2.12, "rev-vdW-DF2": 1.97, "r²SCAN+rVV10 with spin–orbit coupling": 1.91}, "below_the_conduction_band_eV": {"HSE06": 0.02, "screened hybrid": 0.28, "r²SCAN+rVV10": -0.14, "rev-vdW-DF2": -0.11, "r²SCAN+rVV10 with spin–orbit coupling": -0.2}}], "agreement_of_the_methods": "HSE06, r²SCAN+rVV10 and rev-vdW-DF2 agree on the sign of the formation energy from the elements, and span 0.81 eV, or 13% of the largest. HSE06, screened hybrid, r²SCAN+rVV10 and rev-vdW-DF2 agree on its charge at mid-gap. From the vacuum, the 4 functionals' (+1/0) levels span 0.03 eV, or 1% of HSE06's gap. From the vacuum, the 4 functionals' (0/-1) levels span 0.08 eV, or 3% of HSE06's gap. From the vacuum, the 4 functionals' (-1/-2) levels span 0.19 eV, or 8% of HSE06's gap.", "states": [{"charge": 1, "method": "HSE06", "net_spin_μB": 1, "structure": "One Ba lies 1.33 Å along the normal from a site of W, with 9 S at 2.70 (×3), 3.17 (×2), 3.21, 3.63 (×2) and 3.78 Å and 6 W at 3.59 (×4) and 3.61 (×2) Å. The sheet bends by 0.3 Å across the cell.", "largest_moments_μB": ["W 0.28", "W 0.28", "W 0.08", "W 0.07"], "Bader_charges_e": ["Ba +1.31"], "one_electron_levels_in_the_gap_eV": {"HSE06": ["0.34: up, filled, 59% on W, 39% on S", "0.90: up, empty, 58% on W, 40% on S", "1.19: up, empty, 54% on W, 44% on S", "1.91: up, empty, 70% on W, 29% on S", "0.95: down, empty, 59% on W, 38% on S", "1.02: down, empty, 61% on W, 37% on S", "1.44: down, empty, 56% on W, 42% on S", "2.16: down, empty, 68% on W, 31% on S"], "r²SCAN+rVV10 with spin–orbit coupling": ["0.17: filled", "0.41 (×2): empty", "0.54: empty", "0.63: empty", "0.81: empty", "1.30: empty", "1.49: empty"]}, "charge_correction_eV": 0.81, "nearest_atoms": ["Ba -0.01 -0.01 -1.64", "S 0.01 1.82 0.95", "S 1.58 -0.90 0.95", "S -1.61 -0.93 0.99", "S 2.31 -1.30 -2.13", "S 0.03 2.65 -2.13", "S -2.32 -1.34 -2.12", "W -1.55 2.95 -0.31", "W 1.78 -2.82 -0.30", "W 1.63 2.93 -0.35", "W 3.35 -0.05 -0.34", "W -1.77 -2.85 -0.31", "W -3.35 -0.10 -0.31", "S 0.00 -3.63 -1.79", "S -3.16 1.82 -1.79"]}, {"charge": 0, "method": "HSE06", "net_spin_μB": 2, "structure": "One Ba lies 1.13 Å along the normal from a site of W, with 9 S at 2.70 (×3), 3.08 (×3) and 3.70 (×3) Å and 6 W at 3.52 Å. The sheet bends by 0.3 Å across the cell.", "largest_moments_μB": ["W 0.24", "W 0.24", "W 0.24", "W 0.24", "W 0.24", "W 0.24", "Ba 0.08"], "Bader_charges_e": ["Ba +1.27"], "one_electron_levels_in_the_gap_eV": {"HSE06": ["0.47 (×2): up, filled, 59% on W, 39% on S", "1.13: up, empty, 50% on W, 47% on S", "1.89: up, empty, 70% on W, 29% on S", "1.23 (×2): down, empty, 61% on W, 36% on S", "1.63: down, empty, 55% on W, 42% on S"], "r²SCAN+rVV10 with spin–orbit coupling": ["0.21: filled", "0.36: filled", "0.60: empty", "0.65: empty", "0.71: empty", "0.98: empty", "1.35: empty", "1.69: empty"]}, "nearest_atoms": ["Ba 0.00 0.00 -1.41", "S 0.00 1.88 1.03", "S -1.63 -0.94 1.03", "S 1.63 -0.94 1.03", "S 2.27 -1.31 -2.09", "S 0.00 2.62 -2.09", "S -2.27 -1.31 -2.09", "W -1.59 2.94 -0.30", "W -3.34 -0.10 -0.30", "W 1.59 2.94 -0.30", "W -1.75 -2.85 -0.30", "W 1.75 -2.85 -0.30", "W 3.34 -0.09 -0.30", "S -3.19 1.84 -1.78", "S 3.19 1.84 -1.78", "S 0.00 -3.69 -1.78"], "next_states_found": [{"higher_by_eV": {"HSE06": 0.02}, "net_spin_μB": 0, "structure": "One Ba lies 1.16 Å along the normal and 0.05 Å sideways from a site of W, with 9 S at 2.70 (×3), 3.09 (×3), 3.58 and 3.76 (×2) Å and 6 W at 3.51 (×2) and 3.54 (×4) Å. The sheet bends by 0.3 Å across the cell. Its moments are opposed (a broken-symmetry state), so this isn't a true gap between multiplets."}]}, {"charge": -1, "method": "HSE06", "net_spin_μB": 1, "structure": "One Ba lies 0.97 Å along the normal from a site of W, with 9 S at 2.72 (×3), 3.00 (×3), 3.69 (×2) and 3.78 Å and 6 W at 3.46 (×4) and 3.49 (×2) Å. The sheet bends by 0.3 Å across the cell.", "largest_moments_μB": ["W 0.32", "W 0.31", "W 0.30", "W 0.30", "W -0.26", "W -0.26", "S 0.05"], "Bader_charges_e": ["Ba +1.25"], "one_electron_levels_in_the_gap_eV": {"HSE06": ["0.54: up, filled, 58% on W, 39% on S", "0.69: up, filled, 56% on W, 40% on S", "1.51: up, empty, 55% on W, 41% on S", "2.14: up, empty, 67% on W, 32% on S", "0.61: down, filled, 57% on W, 39% on S", "1.43: down, empty, 62% on W, 35% on S", "1.71: down, empty, 55% on W, 41% on S"], "r²SCAN+rVV10 with spin–orbit coupling": ["0.37: filled", "0.44: filled", "0.52: filled", "0.84: empty", "0.92: empty", "1.06: empty", "1.56: empty"]}, "charge_correction_eV": 0.77, "nearest_atoms": ["Ba 0.00 0.00 -1.23", "S -1.64 -0.98 1.09", "S 1.64 -0.98 1.09", "S 0.00 1.89 1.11", "S 0.00 2.57 -2.07", "S 2.21 -1.33 -2.07", "S -2.21 -1.33 -2.08", "W -3.33 -0.13 -0.28", "W 3.33 -0.13 -0.27", "W -1.73 -2.88 -0.29", "W 1.73 -2.88 -0.28", "W -1.59 2.92 -0.27", "W 1.59 2.92 -0.27", "S 3.17 1.81 -1.75", "S -3.18 1.81 -1.75"], "next_states_found": [{"higher_by_eV": {"HSE06": 0.07}, "net_spin_μB": 3, "structure": "One Ba lies 0.99 Å along the normal from a site of W, with 9 S at 2.72 (×3), 3.00 (×3) and 3.71 (×3) Å and 6 W at 3.47 Å. The sheet bends by 0.3 Å across the cell."}]}, {"charge": -2, "method": "HSE06", "net_spin_μB": 0, "structure": "One Ba lies 0.83 Å along the normal from a site of W, with 9 S at 2.71 (×3), 2.95 (×3), 3.73 (×2) and 3.81 Å and 6 W at 3.42 (×4) and 3.45 (×2) Å. The sheet bends by 0.2 Å across the cell.", "largest_moments_μB": ["W 0.30", "W -0.30", "W -0.16", "W 0.16", "W 0.12", "W -0.12", "S -0.05"], "Bader_charges_e": ["Ba +1.22"], "one_electron_levels_in_the_gap_eV": {"HSE06": ["0.76: up, filled, 59% on W, 38% on S", "0.95: up, filled, 60% on W, 36% on S", "1.67: up, empty, 53% on W, 43% on S", "0.76: down, filled, 59% on W, 38% on S", "0.95: down, filled, 60% on W, 36% on S", "1.67: down, empty, 54% on W, 43% on S"], "r²SCAN+rVV10 with spin–orbit coupling": ["0.60 (×2): filled", "0.71 (×2): filled", "1.04 (×2): empty"]}, "charge_correction_eV": 3.13, "nearest_atoms": ["Ba 0.00 0.00 -1.06", "S 1.68 -0.99 1.15", "S -1.68 -0.99 1.15", "S 0.00 1.94 1.15", "S 2.18 -1.30 -2.03", "S -2.18 -1.30 -2.03", "S 0.00 2.54 -2.05", "W 3.33 -0.12 -0.25", "W -3.33 -0.12 -0.25", "W 1.71 -2.89 -0.26", "W -1.71 -2.89 -0.26", "W -1.60 2.92 -0.26", "W 1.60 2.92 -0.26"], "next_states_found": [{"higher_by_eV": {"HSE06": 0.09}, "net_spin_μB": 2, "structure": "One Ba lies 0.83 Å along the normal and 0.06 Å sideways from a site of W, with 8 S at 2.73 (×3), 2.94 (×3) and 3.67 (×2) Å and 6 W at 3.40 (×2), 3.42 (×2) and 3.47 (×2) Å. The sheet bends by 0.2 Å across the cell."}]}], "the_same_neutral_atoms_as_another_defect": {"lower_by_eV": {"HSE06": 2.08, "r²SCAN+rVV10": 2.05}, "method": "HSE06", "net_spin_μB": 0, "structure": "One Ba lies 2.02 Å beyond the sheet's outer plane of atoms, in line with a site of W along the normal, with 3 S at 2.85 Å. A site of W is empty, and around it S–S is 3.06, 3.09 (×2), 3.17 (×2), 3.27, 3.56 (×2) and 3.59 Å, against 3.12 and 3.16 Å in the perfect sheet."}, "run_times": ["r²SCAN+rVV10 single point in our DFT code (48 atoms): 13 s on 4 vCPUs (AMD EPYC).", "r²SCAN+rVV10 rough relaxations of the search, up to eight in turn, in our DFT code, 16 runs (48 atoms): 45 to 862 s each on 4 vCPUs (AMD EPYC 9755).", "relaxations with a learned potential, and not DFT (48 atoms): 8 s on one shared H100.", "r²SCAN+rVV10 single point in our DFT code, 7 runs (108 atoms): 21 to 116 s each on 16 vCPUs (AMD EPYC, AMD EPYC 9755, Intel Xeon 6975P-C).", "r²SCAN+rVV10 relaxation in our DFT code, 14 runs (108 atoms): 62 to 220 s each on 16 vCPUs (AMD EPYC 9755, Intel Xeon 6975P-C).", "HSE06 single point in our DFT code (108 atoms): 15 s on one H200.", "HSE06 relaxation in our DFT code, 16 runs (108 atoms): 11 to 28 s each on one H100.", "r²SCAN+rVV10 search for a lower electronic state in our DFT code, 7 runs (108 atoms): 289 to 1,211 s each on 16 vCPUs (AMD EPYC 9755, Intel Xeon 6975P-C).", "HSE06 search for a lower electronic state in our DFT code, 6 runs (108 atoms): 29 to 100 s each on one H100.", "screened hybrid single point in our DFT code (108 atoms): 20 s on one H200.", "screened hybrid single point with a search for a lower electronic state in our DFT code, 5 runs (108 atoms): 38 to 113 s each on one H100.", "rev-vdW-DF2 single point in our DFT code (108 atoms): 19 s on 16 vCPUs (AMD EPYC).", "rev-vdW-DF2 relaxation with a search for a lower electronic state in our DFT code, 5 runs (108 atoms): 85 to 261 s each on 16 vCPUs (AMD EPYC 9755, Intel Xeon 6975P-C).", "r²SCAN+rVV10 spin–orbit single point in our DFT code (108 atoms): 9 s on one H200.", "r²SCAN+rVV10 spin–orbit single point with a search for a lower electronic state in our DFT code, 5 runs (108 atoms): 18 to 156 s each on one H100."]}